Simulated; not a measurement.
{"formula": "As", "space_group": "R-3m", "property": "relaxed structure and ground state", "method": {"name": "SCAN", "program": "VASP 6.6.1", "in_general": "The crystal is relaxed with density functional theory in VASP, a plane-wave PAW code, using SCAN, a meta-GGA functional, with spin. DFT starts from a learned potential's guess (PET-MAD or PET-OMat) where that lies near the starting structure, and from the starting structure too where the guess goes far. A few collinear magnetic orders are tried wherever a moment survives, and the relaxation keeps the starting symmetry unless such an order lowers it. All this is at 0 K, for perfectly ordered crystals, without zero-point energy, spin–orbit coupling, a Hubbard U or long-range dispersion forces. VASP gives the energies, forces and stresses, and our own optimiser moves the atoms and the cell, with the stress corrected for the finite cutoff."}, "notes": ["Formation energy: 0.000 eV per atom, from grey As (space group R-3m)."], "values": {"volume_Å3_per_atom": 21.94, "density_g_per_cm3": 5.67, "formation_energy_eV_per_atom": 0.0, "band_gap_eV": 0.0, "magnetic_order": "none"}, "structure": {"cell": {"a": 3.766, "c": 10.715}, "sites": [["As", "6c", 0, 0, 0.226]], "relaxed_in": "SCAN", "starting_structure": "a measured one from the Crystallography Open Database", "before_relaxation": {"space_group": "R-3m", "cell": {"a": 3.76, "c": 10.547}, "sites": [["As", "6c", 0, 0, 0.2271]]}}, "measured": ["Measured at 299 K: a = 3.760 Å and c = 10.547 Å (Schiferl and Barrett, Journal of Applied Crystallography, 1969; COD 9009652). The relaxed volume is 1.9% larger. In the measured cell, the relaxed fractional coordinates put every atom within 0.02 Å of its measured place."], "notes_on_the_results": {"notes": ["Relaxed As: space group R-3m, 2 atoms in the primitive cell, 21.94 Å³ per atom, 5.67 g/cm³", "Neighbours: As has 3 As at 2.52 Å.", "The strongest bonds, judged by their lengths, form layers, and the shortest contact between those is As–As at 3.17 Å.", "DFT ends in this structure from the starting structure. From a learned potential's guess it ends instead in another form, with space group R-3m and 27.88 Å³ per atom, which is 6 meV per atom lower.", "Written out, that form is {\"group\": \"R-3m\", \"cell\": {\"a\": 3.577, \"c\": 15.093}, \"sites\": [[\"As\", \"6c\", 0, 0, 0.2119]]}", "Neighbours in that form: As has 3 As at 2.48 Å.", "In that form the strongest bonds, judged by their lengths, form layers, and the shortest contact between those is As–As at 4.21 Å.", "What follows is of the first structure, and not of that form.", "Magnetism: no moments survive from a start with parallel spins.", "Band gap (SCAN): none, as the valence and conduction bands overlap, by at least 0.61 eV. The density of states at the Fermi level, averaged over about 0.1 eV, is 0.10 per eV per atom."]}, "run_times": {"this_calculation": ["VASP, SCAN single point, 2 runs (2 atoms, spin-polarised, light settings): 54 s (100 k-points) and 55 s (108 k-points) on 4 vCPUs (Intel Xeon).", "The learned potential PET-OMat, finite-difference Hessian to precondition DFT's relaxation, 7 runs (2 atoms): 9 to 11 s each on 4 vCPUs (AMD EPYC), summing to 72 s.", "VASP, SCAN relaxation, 5 runs (2 atoms): from 56 s (196 k-points, 3 steps) to 3.4 min (196 k-points, 5 steps) on 4 vCPUs (Intel Xeon), summing to 8.4 min.", "VASP, SCAN relaxation, 2 runs (2 atoms, 4 steps): 1.7 min (11×11×11 k-mesh) and 2.8 min (14×14×14 k-mesh) on 16 vCPUs (AMD EPYC).", "VASP, SCAN single point with band energies (2 atoms, 11×11×11 k-mesh, bands at 1,390 k-points): 8.4 min on 4 vCPUs (Intel Xeon).", "Together these used 2.5 vCPU-hours."]}}